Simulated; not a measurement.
{"formula": "CsCaTiF6", "space_group": "C2/m", "property": "magnetic ground state among collinear orders", "method": {"name": "r²SCAN+U (U = 1.4 eV on Ti)", "program": "dft", "known_error": "On oxides and halides with a U in our tests, it told rightly whether a magnet has a net moment or is an antiferromagnet in 158 of 184, missed measured ordered moments by 0.3 μB on average, and gave an order to 10 of 11 that really have none. Its competing phases and elements may have used any of our builds. Put on one zero, their energies agreed within 0.13 meV per atom in nine of ten, but about one magnetic run in fifty ended in another state."}, "notes": ["The moments are spins alone, and a site's is that within a sphere whose radius is about 0.4 of its atom's shortest bond.", "A label such as Ti1 counts that element's sites, in the structure's order.", "In our tests on five chlorides and bromides, the gap in r²SCAN with a U was up to 1.5 eV too narrow. We have tested no fluoride, whose gap may be several eV too narrow.", "A U can give moments to a compound with one d electron that really has none, as it does the metal SrVO₃, and VO₂, whose ions really pair.", "With a U, an order of the d orbitals can distort a crystal far more than it really does."], "caution": "Some of these results are doubtful; see the notes after them.", "structure": {"cell": {"a": 13.228, "b": 7.862, "c": 7.813, "beta": 125.59}, "sites": [["Cs", "4i", 0.3648, 0, 0.6136], ["Ca", "4e", 0.25, 0.25, 0], ["Ti", "2a", 0, 0, 0], ["Ti", "2c", 0, 0, 0.5], ["F", "4i", 0.0375, 0, 0.2868], ["F", "4i", 0.345, 0, 0.1034], ["F", "8j", 0.1239, 0.1805, 0.0963], ["F", "8j", 0.1296, 0.1717, 0.6577]], "relaxed_in": "r²SCAN+U (U = 1.4 eV on Ti)", "starting_structure": "a calculated one from the Alexandria database"}, "values": {"magnetic_order": "ferromagnetic", "kind_of_order_is_decided_in_this_method": false, "net_moment_μB_per_formula_unit": 1.0, "magnetisation_T": 0.071, "site_moments_μB": {"Ti1": 0.72, "Ti2": 0.72}, "list_of_orders": [{"order": "parallel spins", "energy_meV_per_magnetic_atom": 0}, {"order": "spins opposed in none of the Ti1–Ti2 pairs at 3.91 Å and half at 6.66 Å", "energy_meV_per_magnetic_atom": 0.0}, {"order": "spins opposed in none of the Ti1–Ti2 pairs at 3.91 Å and all at 6.66 Å", "energy_meV_per_magnetic_atom": 0.0}, {"order": "spins opposed in half of the Ti1–Ti2 pairs at 3.91 Å and half at 6.66 Å", "energy_meV_per_magnetic_atom": 2.6}, {"order": "spins opposed in all of the Ti1–Ti2 pairs at 3.91 Å and half at 6.66 Å", "energy_meV_per_magnetic_atom": 5.1}]}, "ground_state": {"method": "r²SCAN+U", "program": "dft", "energy_above_hull_meV_per_atom": 43}, "notes_on_the_results": {"notes": ["By their coarse meshes of k-points, the list's energies can be several meV off.", "The crystal's relaxation began in space group Imma with 18 atoms in the primitive cell, and didn't keep that symmetry.", "The magnetic order is undecided, since the lowest states are too close to rank with confidence. One of them has opposed spins and no net moment, and the values are for another. The pairs that F bridges at over 140° are Ti–F–Ti at 3.91 Å (157°).", "This is the lowest state found from nine collinear starts. The list's distances and energies, per Ti, are from rougher runs with fewer k-points, on the structure relaxed from parallel spins. With the full k-points, and relaxed only where that promised a gain, the best other state lies within 0.1 meV per Ti of it. The list leaves out further states, from +2.6 up.", "The electrons with a U may settle in several states, and this is the lowest that a search found in this cell. The orbitals with a U have less symmetry than the starting structure, and the atoms were free to follow. A run that starts from free atoms' orbitals, with high parallel spins, ends instead in another insulating state. That lies 31 meV per atom above the lowest state that a search of the orbitals finds, with both on a starting guess that a learned potential had relaxed and DFT hadn't."]}}